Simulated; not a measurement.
{"formula": "CeRh2B2C", "space_group": "I4/mmm", "property": "orbital make-up of the electronic states", "method": {"name": "r²SCAN, with Löwdin's projections of the states", "program": "our DFT code", "known_error": "In our tests on 61 crystals, our DFT code and VASP agreed within 0.05 eV on a centre and 1 point on a share nine times in ten, but another choice of orbitals often changes a share by 10 to 60% of itself, and typically moves a centre by 0.1 eV, or by 0.3 for an early metal's d and 0.7 for a metal's p."}, "notes": ["Our DFT code projects the states on free atoms' orbitals, made orthogonal by Löwdin's method, and our own script averages over energy, so counts and shares are approximate.", "A shell's centre is the mean energy of the middle 80% of its filled states, over all its element's atoms, and its marks are the means around their 10% and 90% points. Its count includes its share of the bonds, so a formally empty shell has one too.", "Energies are from the Fermi level, and states are counted down to −12 eV, or −17 for Ce 5d, B 2p and C 2p. A shell may have gaps between its marks, so its centre is a mean and needn't be a level. Weight in a distant band can pull a mark far out, and the centre too.", "Densities of states are of both spins, and are converged to about 5%, except beside narrow peaks and in dips. Those at the Fermi level are averaged over about 0.1 eV, so beside a steep edge they take in its tail.", "The rest of the states lies in shells that aren't named, such as most elements' outer s, or in no orbital, as between the atoms. Most metals' empty p shells aren't projected on, so their neighbours' counts and shares take in part of that weight.", "The d shell of Ce is wide enough to take in part of the neighbours' states, so its weight in the filled states and at the Fermi level can be too high.", "These states are calculated without spin–orbit coupling, which would split Ce 4f.", "The remaining notes are on the crystal's structure and ground state.", "r²SCAN leaves the 4f electron of trivalent Ce at the Fermi level, which can make an insulator a metal. A partly filled 4f shell has several states in r²SCAN, and a calculation can end in one that is up to 0.1 eV per atom above the lowest.", "r²SCAN can give a metal moments that are too large, or that the real one lacks, and can choose the wrong order."], "structure": {"cell": {"a": 3.843, "c": 10.17}, "sites": [["Ce", "2a", 0, 0, 0], ["Rh", "4d", 0, 0.5, 0.25], ["B", "4e", 0, 0, 0.3522], ["C", "2b", 0, 0, 0.5]], "relaxed_in": "r²SCAN", "starting_structure": "a measured one from the Crystallography Open Database"}, "values": {"filled_shells": {"Ce 5d": {"electrons_per_atom": 1.9, "centre_eV": -3.21, "lower_mark_eV": -9.4, "upper_mark_eV": -0.6}, "Ce 4f": {"electrons_per_atom": 1.0, "centre_eV": -0.84, "lower_mark_eV": -2.9, "upper_mark_eV": -0.1}, "Rh 4d": {"electrons_per_atom": 8.1, "centre_eV": -2.82, "lower_mark_eV": -5.5, "upper_mark_eV": -1.0}, "B 2p": {"electrons_per_atom": 2.4, "centre_eV": -4.47, "lower_mark_eV": -8.1, "upper_mark_eV": -1.6}, "C 2p": {"electrons_per_atom": 3.3, "centre_eV": -4.19, "lower_mark_eV": -9.2, "upper_mark_eV": -0.9}}, "states_at_the_fermi_level_per_eV_per_atom": 0.33, "mean_states_per_eV_per_atom_in_ranges_from_the_fermi_level": {"−1.5 to 0 eV": 0.77, "−0.3 to 0 eV": 0.38, "0 to 0.3 eV": 0.83, "0 to 1.5 eV": 1.58}, "shares_at_the_fermi_level_percent": {"Ce 4f": 61, "Ce 5d": 14, "Rh 4d": 11, "B 2p": 8, "C 2p": 2, "the rest": 4}, "states_at_the_fermi_level_per_eV_per_atom_of_its_element": {"Ce 5d": 0.28, "Ce 4f": 1.23, "Rh 4d": 0.11, "B 2p": 0.078, "C 2p": 0.043}}, "ground_state": {"method": "r²SCAN", "program": "our DFT code", "energy_above_hull_meV_per_atom": 0, "magnetic_order": "antiferromagnetic"}, "notes_on_the_results": {"notes": ["Within 1.5 eV of the Fermi level the density of states, per eV and atom and averaged over about 0.1 eV, is highest (3.04) at +1.00 eV. It stays above half of that from +0.78 to +1.28 eV. Within 1.5 eV of the Fermi level it is lowest (0.33) at −0.05 eV."]}, "run_times": {"this_property": ["Our DFT code, r²SCAN single point with density of states (12 atoms, 448 k-points, 2,352-point k-mesh for the density of states, spin-polarised): 77 s on 16 vCPUs (AMD EPYC)."]}}